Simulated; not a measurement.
{"material": "amorphous Sn₀.₆Sr₀.₄O₁.₆ on 4H-SiC", "family": "amorphous insulators on GaN and silicon carbide", "design": {"channel": "4H-SiC", "host": "Sn", "guest": "Sr", "share": 0.4, "nitrogen": 0}, "what": "one periodic stack of amorphous Sn₀.₆Sr₀.₄O₁.₆ and 4H-SiC(0001), with two interfaces", "formula": "Sn23Sr15C120H24O73Si120", "method": "Quenched from the melt with the learned potential PET-MAD, and partly relaxed in r²SCAN with the channel's inner planes held. The barriers use this stack's line-up, HSE06 edges for the channel, and dielectric-dependent PBE0 edges for the vibrating glass. The channel is two mirrored halves, whose backs are capped with hydrogen and face each other across a gap.", "check_against_measurements": {"summary": "Barriers for holes were compared with 18 photoemission values from three groups, mostly of simple oxides on GaN. A change of insulator within one group's values was 0.63 eV off, against 1.03 eV for predicting no change, but among the metal oxides alone it was hardly better than predicting no change. Barriers for electrons failed the same check (1.6 eV off, no better than no change), and oxynitrides, the interface's own dipole and the other properties are unchecked.", "properties": {"barrier for holes": {"bar": "missed, with an error in a change of 0.63 eV, where 0.5 was allowed and predicting no change gives 1.03", "least_change_taken_as_resolved": "0.65 eV"}}, "failed": {"barrier for electrons": "an error in a change of 1.63 eV, against a bar of 0.50 and 1.60 for predicting no change"}}, "known_limit": "Against 12 measured cases on GaN and SiC, ten of this method's conduction edges were within about 0.8 eV, as often high as low. MgO's was about 3 eV too low, and that of an oxide of Al and Ti 1.5 eV too high. So a change in the barrier for electrons between insulators was no better than predicting none.", "caveats": ["By our own rule, a cell is partly crystallised if its cations' strongest Bragg peak is over half a perfect crystal's. Glassy ones have 0.15 to 0.4 of it, and some lie between.", "The hybrid's gaps of these glasses can miss those of real films by about 2 eV either way. Silica's is 9.9 eV against a measured 8.9 (Afanas'ev and Stesmans, 2000), and MgO's barriers on GaN are 2.3 eV for holes and 0.1 for electrons, against a measured 1.2 and 2.8 (Supardan and colleagues, 2019)."], "quench_ps": 13.8, "partly_crystallised": false, "strongest_bragg_peak_of_the_cations": 0.423, "barriers_ev": {"electrons": -0.641, "holes": 1.658}, "r2scan_gap_at_one_k_point_ev": 0.007, "largest_force_left_ev_angstrom": 0.096, "structure_from_learned_potential": {"lattice_angstrom": [[9.228, 5.328, 0.0], [-9.228, 5.328, 0.0], [0.0, 0.0, 46.472]], "sites_fractional": [["Si", 0.0072, 0.5044, 0.5908], ["Si", 0.1699, 0.8351, 0.5911], ["Si", 0.0039, 0.9994, 0.5925], ["Si", 0.1707, 0.3383, 0.5909], ["Si", 0.3404, 0.6711, 0.5893], ["Si", 0.3355, 0.166, 0.5888], ["Si", 0.504, 0.5036, 0.5891], ["Si", 0.671, 0.8358, 0.59], ["Si", 0.5043, 0.0016, 0.5896], ["Si", 0.6675, 0.3345, 0.5889], ["Si", 0.8341, 0.6643, 0.5913], ["Si", 0.8349, 0.1699, 0.591], ["C", 0.1722, 0.6692, 0.5763], ["C", 0.3367, 0.0004, 0.5758], ["C", 0.1687, 0.1693, 0.577], ["C", 0.3371, 0.5026, 0.576], ["C", 0.505, 0.8357, 0.5757], ["C", 0.5018, 0.3363, 0.5756], ["C", 0.6692, 0.6689, 0.5763], ["C", 0.8368, 0.0028, 0.5773], ["C", 0.669, 0.1687, 0.5758], ["C", 0.8373, 0.4997, 0.5765], ["C", 0.0013, 0.8326, 0.5768], ["C", 0.0026, 0.335, 0.5768], ["Si", 0.1673, 0.6671, 0.536], ["Si", 0.3335, 0.9996, 0.5357], ["Si", 0.1663, 0.1668, 0.5363], ["Si", 0.3337, 0.5001, 0.5356], ["Si", 0.5007, 0.8337, 0.5355], ["Si", 0.5001, 0.334, 0.5354], ["Si", 0.6673, 0.6674, 0.5358], ["Si", 0.8342, 0.0005, 0.5364], ["Si", 0.6672, 0.167, 0.5356], ["Si", 0.8346, 0.5002, 0.536], ["Si", 0.0001, 0.8333, 0.5365], ["Si", 0.0001, 0.3333, 0.5362], ["C", 0.1667, 0.5, 0.5221], ["C", 0.3333, 0.8333, 0.5221], ["C", 0.1667, 1.0, 0.5221], ["C", 0.3333, 0.3333, 0.5221], ["C", 0.5, 0.6667, 0.5221], ["C", 0.5, 0.1667, 0.5221], ["C", 0.6667, 0.5, 0.5221], ["C", 0.8333, 0.8333, 0.5221], ["C", 0.6667, 1.0, 0.5221], ["C", 0.8333, 0.3333, 0.5221], ["C", 0.0, 0.6667, 0.5221], ["C", 0.0, 0.1667, 0.5221], ["Si", 0.1667, 0.5, 0.4813], ["Si", 0.3333, 0.8333, 0.4813], ["Si", 0.1667, 1.0, 0.4813], ["Si", 0.3333, 0.3333, 0.4813], ["Si", 0.5, 0.6667, 0.4813], ["Si", 0.5, 0.1667, 0.4813], ["Si", 0.6667, 0.5, 0.4813], ["Si", 0.8333, 0.8333, 0.4813], ["Si", 0.6667, 1.0, 0.4813], ["Si", 0.8333, 0.3333, 0.4813], ["Si", 0.0, 0.6667, 0.4813], ["Si", 0.0, 0.1667, 0.4813], ["C", 0.1667, 0.6667, 0.4678], ["C", 0.3333, 0.0, 0.4678], ["C", 0.1667, 0.1667, 0.4678], ["C", 0.3333, 0.5, 0.4678], ["C", 0.5, 0.8333, 0.4678], ["C", 0.5, 0.3333, 0.4678], ["C", 0.6667, 0.6667, 0.4678], ["C", 0.8333, 0.0, 0.4678], ["C", 0.6667, 0.1667, 0.4678], ["C", 0.8333, 0.5, 0.4678], ["C", 0.0, 0.8333, 0.4678], ["C", 0.0, 0.3333, 0.4678], ["Si", 0.1667, 0.6667, 0.4271], ["Si", 0.3333, 0.0, 0.4271], ["Si", 0.1667, 0.1667, 0.4271], ["Si", 0.3333, 0.5, 0.4271], ["Si", 0.5, 0.8333, 0.4271], ["Si", 0.5, 0.3333, 0.4271], ["Si", 0.6667, 0.6667, 0.4271], ["Si", 0.8333, 0.0, 0.4271], ["Si", 0.6667, 0.1667, 0.4271], ["Si", 0.8333, 0.5, 0.4271], ["Si", 0.0, 0.8333, 0.4271], ["Si", 0.0, 0.3333, 0.4271], ["C", 1.0, 0.5, 0.4137], ["C", 0.1667, 0.8333, 0.4137], ["C", 0.0, 0.0, 0.4137], ["C", 0.1667, 0.3333, 0.4137], ["C", 0.3333, 0.6667, 0.4137], ["C", 0.3333, 0.1667, 0.4137], ["C", 0.5, 0.5, 0.4137], ["C", 0.6667, 0.8333, 0.4137], ["C", 0.5, 1.0, 0.4137], ["C", 0.6667, 0.3333, 0.4137], ["C", 0.8333, 0.6667, 0.4137], ["C", 0.8333, 0.1667, 0.4137], ["Si", 1.0, 0.5, 0.373], ["Si", 0.1667, 0.8333, 0.373], ["Si", 0.0, 0.0, 0.373], ["Si", 0.1667, 0.3333, 0.373], ["Si", 0.3333, 0.6667, 0.373], ["Si", 0.3333, 0.1667, 0.373], ["Si", 0.5, 0.5, 0.373], ["Si", 0.6667, 0.8333, 0.373], ["Si", 0.5, 1.0, 0.373], ["Si", 0.6667, 0.3333, 0.373], ["Si", 0.8333, 0.6667, 0.373], ["Si", 0.8333, 0.1667, 0.373], ["C", 0.1667, 0.6667, 0.3594], ["C", 0.3333, 0.0, 0.3594], ["C", 0.1667, 0.1667, 0.3594], ["C", 0.3333, 0.5, 0.3594], ["C", 0.5, 0.8333, 0.3594], ["C", 0.5, 0.3333, 0.3594], ["C", 0.6667, 0.6667, 0.3594], ["C", 0.8333, 0.0, 0.3594], ["C", 0.6667, 0.1667, 0.3594], ["C", 0.8333, 0.5, 0.3594], ["C", 0.0, 0.8333, 0.3594], ["C", 0.0, 0.3333, 0.3594], ["H", 0.1667, 0.6667, 0.3364], ["H", 0.3333, 0.0, 0.3364], ["H", 0.1667, 0.1667, 0.3364], ["H", 0.3333, 0.5, 0.3364], ["H", 0.5, 0.8333, 0.3364], ["H", 0.5, 0.3333, 0.3364], ["H", 0.6667, 0.6667, 0.3364], ["H", 0.8333, 0.0, 0.3364], ["H", 0.6667, 0.1667, 0.3364], ["H", 0.8333, 0.5, 0.3364], ["H", 0.0, 0.8333, 0.3364], ["H", 0.0, 0.3333, 0.3364], ["Si", 0.9974, 0.5023, 0.0009], ["Si", 0.1653, 0.8346, 0.9993], ["Si", 0.9976, 0.0009, 0.9999], ["Si", 0.1646, 0.3349, 0.001], ["Si", 0.3314, 0.6663, 0.9987], ["Si", 0.3305, 0.166, 0.9998], ["Si", 0.4964, 0.5022, 0.9981], ["Si", 0.6658, 0.8335, 0.9994], ["Si", 0.4966, 0.0009, 0.9995], ["Si", 0.6655, 0.3349, 0.9987], ["Si", 0.8314, 0.6678, 0.9983], ["Si", 0.8309, 0.1675, 0.0011], ["C", 0.1664, 0.6685, 0.0135], ["C", 0.3321, 0.0013, 0.0138], ["C", 0.1649, 0.1676, 0.0136], ["C", 0.3311, 0.5005, 0.0135], ["C", 0.4982, 0.8343, 0.0128], ["C", 0.4978, 0.3348, 0.0124], ["C", 0.663, 0.6663, 0.0132], ["C", 0.8318, 0.0009, 0.0138], ["C", 0.6641, 0.1671, 0.0134], ["C", 0.8301, 0.5003, 0.0138], ["C", 0.999, 0.8354, 0.0132], ["C", 0.998, 0.3335, 0.0142], ["Si", 0.1669, 0.6673, 0.0538], ["Si", 0.3332, 0.0001, 0.054], ["Si", 0.1665, 0.1666, 0.0541], ["Si", 0.3335, 0.5005, 0.0539], ["Si", 0.4995, 0.8333, 0.0535], ["Si", 0.5, 0.3341, 0.0533], ["Si", 0.6658, 0.6662, 0.0534], ["Si", 0.833, 0.9997, 0.0541], ["Si", 0.666, 0.1668, 0.0539], ["Si", 0.8324, 0.5002, 0.0538], ["Si", 0.9997, 0.8334, 0.0536], ["Si", 0.9997, 0.3334, 0.0544], ["C", 0.1667, 0.5, 0.0676], ["C", 0.3333, 0.8333, 0.0676], ["C", 0.1667, 1.0, 0.0676], ["C", 0.3333, 0.3333, 0.0676], ["C", 0.5, 0.6667, 0.0676], ["C", 0.5, 0.1667, 0.0676], ["C", 0.6667, 0.5, 0.0676], ["C", 0.8333, 0.8333, 0.0676], ["C", 0.6667, 1.0, 0.0676], ["C", 0.8333, 0.3333, 0.0676], ["C", 0.0, 0.6667, 0.0676], ["C", 0.0, 0.1667, 0.0676], ["Si", 0.1667, 0.5, 0.1084], ["Si", 0.3333, 0.8333, 0.1084], ["Si", 0.1667, 1.0, 0.1084], ["Si", 0.3333, 0.3333, 0.1084], ["Si", 0.5, 0.6667, 0.1084], ["Si", 0.5, 0.1667, 0.1084], ["Si", 0.6667, 0.5, 0.1084], ["Si", 0.8333, 0.8333, 0.1084], ["Si", 0.6667, 1.0, 0.1084], ["Si", 0.8333, 0.3333, 0.1084], ["Si", 0.0, 0.6667, 0.1084], ["Si", 0.0, 0.1667, 0.1084], ["C", 0.1667, 0.6667, 0.1219], ["C", 0.3333, 0.0, 0.1219], ["C", 0.1667, 0.1667, 0.1219], ["C", 0.3333, 0.5, 0.1219], ["C", 0.5, 0.8333, 0.1219], ["C", 0.5, 0.3333, 0.1219], ["C", 0.6667, 0.6667, 0.1219], ["C", 0.8333, 0.0, 0.1219], ["C", 0.6667, 0.1667, 0.1219], ["C", 0.8333, 0.5, 0.1219], ["C", 0.0, 0.8333, 0.1219], ["C", 0.0, 0.3333, 0.1219], ["Si", 0.1667, 0.6667, 0.1626], ["Si", 0.3333, 0.0, 0.1626], ["Si", 0.1667, 0.1667, 0.1626], ["Si", 0.3333, 0.5, 0.1626], ["Si", 0.5, 0.8333, 0.1626], ["Si", 0.5, 0.3333, 0.1626], ["Si", 0.6667, 0.6667, 0.1626], ["Si", 0.8333, 0.0, 0.1626], ["Si", 0.6667, 0.1667, 0.1626], ["Si", 0.8333, 0.5, 0.1626], ["Si", 0.0, 0.8333, 0.1626], ["Si", 0.0, 0.3333, 0.1626], ["C", 1.0, 0.5, 0.176], ["C", 0.1667, 0.8333, 0.176], ["C", 0.0, 0.0, 0.176], ["C", 0.1667, 0.3333, 0.176], ["C", 0.3333, 0.6667, 0.176], ["C", 0.3333, 0.1667, 0.176], ["C", 0.5, 0.5, 0.176], ["C", 0.6667, 0.8333, 0.176], ["C", 0.5, 1.0, 0.176], ["C", 0.6667, 0.3333, 0.176], ["C", 0.8333, 0.6667, 0.176], ["C", 0.8333, 0.1667, 0.176], ["Si", 1.0, 0.5, 0.2167], ["Si", 0.1667, 0.8333, 0.2167], ["Si", 0.0, 0.0, 0.2167], ["Si", 0.1667, 0.3333, 0.2167], ["Si", 0.3333, 0.6667, 0.2167], ["Si", 0.3333, 0.1667, 0.2167], ["Si", 0.5, 0.5, 0.2167], ["Si", 0.6667, 0.8333, 0.2167], ["Si", 0.5, 1.0, 0.2167], ["Si", 0.6667, 0.3333, 0.2167], ["Si", 0.8333, 0.6667, 0.2167], ["Si", 0.8333, 0.1667, 0.2167], ["C", 0.1667, 0.6667, 0.2303], ["C", 0.3333, 0.0, 0.2303], ["C", 0.1667, 0.1667, 0.2303], ["C", 0.3333, 0.5, 0.2303], ["C", 0.5, 0.8333, 0.2303], ["C", 0.5, 0.3333, 0.2303], ["C", 0.6667, 0.6667, 0.2303], ["C", 0.8333, 0.0, 0.2303], ["C", 0.6667, 0.1667, 0.2303], ["C", 0.8333, 0.5, 0.2303], ["C", 0.0, 0.8333, 0.2303], ["C", 0.0, 0.3333, 0.2303], ["H", 0.1667, 0.6667, 0.2533], ["H", 0.3333, 0.0, 0.2533], ["H", 0.1667, 0.1667, 0.2533], ["H", 0.3333, 0.5, 0.2533], ["H", 0.5, 0.8333, 0.2533], ["H", 0.5, 0.3333, 0.2533], ["H", 0.6667, 0.6667, 0.2533], ["H", 0.8333, 0.0, 0.2533], ["H", 0.6667, 0.1667, 0.2533], ["H", 0.8333, 0.5, 0.2533], ["H", 0.0, 0.8333, 0.2533], ["H", 0.0, 0.3333, 0.2533], ["O", 0.0347, 0.3162, 0.8244], ["O", 0.4794, 0.1348, 0.9137], ["Sr", 0.763, 0.2196, 0.8324], ["O", 0.4086, 0.2239, 0.7379], ["Sn", 0.9893, 0.3566, 0.9392], ["O", 0.4835, 0.501, 0.963], ["Sn", 0.4006, 0.3561, 0.7091], ["Sr", 0.484, 0.7459, 0.7314], ["Sr", 0.219, 0.587, 0.8112], ["O", 0.5302, 0.8391, 0.6757], ["O", 0.6051, 0.4284, 0.6848], ["Sn", 0.0732, 0.5499, 0.7099], ["O", 0.7205, 0.7241, 0.6838], ["O", 0.5087, 0.5047, 0.6256], ["O", 0.3126, 0.3404, 0.8447], ["Sr", 0.1021, 0.3335, 0.8747], ["Sn", 0.845, 0.9202, 0.7072], ["O", 0.8185, 0.0171, 0.8131], ["O", 0.0168, 0.1459, 0.7671], ["Sr", 0.1756, 0.0212, 0.7505], ["O", 0.8232, 0.3316, 0.9158], ["Sn", 0.8624, 0.4411, 0.776], ["O", 0.3413, 0.2149, 0.6761], ["O", 0.9908, 0.1733, 0.9201], ["O", 0.9963, 0.0198, 0.9645], ["O", 0.1928, 0.795, 0.8266], ["Sn", 0.3067, 0.9647, 0.9347], ["O", 0.2225, 0.5797, 0.7402], ["O", 0.6387, 0.8285, 0.7744], ["O", 0.9126, 0.589, 0.6987], ["Sn", 0.3486, 0.5344, 0.9341], ["O", 0.6759, 0.0157, 0.9161], ["O", 0.1939, 0.2924, 0.7169], ["O", 0.3353, 0.6618, 0.9641], ["Sr", 0.6009, 0.1675, 0.7325], ["O", 0.0481, 0.974, 0.6992], ["O", 0.5268, 0.5389, 0.7313], ["O", 0.6534, 0.3309, 0.6241], ["O", 0.1797, 0.3602, 0.6257], ["Sn", 0.6738, 0.0226, 0.6538], ["O", 0.0238, 0.5126, 0.6258], ["O", 0.8346, 0.778, 0.7376], ["O", 0.1807, 0.0276, 0.9128], ["O", 0.2028, 0.6939, 0.6794], ["O", 0.8981, 0.7333, 0.8559], ["Sn", 0.1428, 0.2171, 0.8143], ["Sn", 0.734, 0.5852, 0.7178], ["O", 0.304, 0.3437, 0.9131], ["Sn", 0.3714, 0.9524, 0.8098], ["O", 0.257, 0.4004, 0.7836], ["Sn", 0.551, 0.6815, 0.6559], ["Sn", 0.171, 0.1723, 0.9375], ["O", 0.6598, 0.3265, 0.9638], ["O", 0.59, 0.6095, 0.8274], ["O", 0.3724, 0.5222, 0.6745], ["Sr", 0.4843, 0.3819, 0.782], ["Sr", 0.3483, 0.9581, 0.6624], ["O", 0.6675, 0.8371, 0.6258], ["Sn", 0.1254, 0.3544, 0.7499], ["Sn", 0.7978, 0.0461, 0.771], ["O", 0.8293, 0.1707, 0.9651], ["Sr", 0.0942, 0.1827, 0.6654], ["O", 0.9956, 0.4978, 0.9666], ["Sn", 0.7515, 0.5306, 0.8441], ["Sn", 0.4534, 0.5316, 0.864], ["O", 0.3839, 0.9677, 0.7676], ["Sn", 0.8956, 0.9082, 0.8689], ["Sr", 0.4869, 0.8673, 0.8789], ["O", 0.7372, 0.0033, 0.7296], ["O", 0.1714, 0.8394, 0.9649], ["O", 0.1598, 0.3339, 0.9649], ["O", 0.4923, 0.0121, 0.9641], ["O", 0.5142, 0.9977, 0.6243], ["O", 0.493, 0.086, 0.8408], ["O", 0.816, 0.644, 0.6252], ["O", 0.5909, 0.4537, 0.8737], ["O", 0.0641, 0.0875, 0.8554], ["Sn", 0.495, 0.3293, 0.6475], ["O", 0.8251, 0.1754, 0.626], ["O", 0.9513, 0.3682, 0.7359], ["Sr", 0.3561, 0.1667, 0.8713], ["O", 0.313, 0.152, 0.9646], ["O", 0.7158, 0.4344, 0.7467], ["O", 0.6129, 0.1427, 0.6771], ["O", 0.1784, 0.8377, 0.6252], ["Sr", 0.6831, 0.5414, 0.9272], ["Sr", 0.9833, 0.7928, 0.658], ["O", 0.8297, 0.6693, 0.9646], ["O", 0.2857, 0.8269, 0.9055], ["O", 0.0507, 0.4022, 0.6792], ["O", 0.2504, 0.1258, 0.7997], ["O", 0.0107, 0.999, 0.6266], ["O", 0.8525, 0.8536, 0.9097], ["O", 0.7473, 0.2037, 0.778], ["O", 0.6743, 0.8422, 0.9648], ["O", 0.5035, 0.634, 0.9043], ["O", 0.3036, 0.5906, 0.8602], ["Sn", 0.6402, 0.8162, 0.8171], ["O", 0.697, 0.8642, 0.8593], ["Sr", 0.8228, 0.378, 0.6616], ["Sr", 0.0977, 0.684, 0.8737], ["Sn", 0.1997, 0.5358, 0.6512], ["O", 0.8425, 0.0402, 0.6747], ["O", 0.3585, 0.6735, 0.6248], ["O", 0.1565, 0.496, 0.916], ["O", 0.8863, 0.4617, 0.8553], ["Sn", 0.8164, 0.9761, 0.9364], ["Sn", 0.6512, 0.1712, 0.9359], ["O", 0.6976, 0.4146, 0.8082], ["O", 0.3471, 0.1667, 0.6235], ["O", 0.4583, 0.8195, 0.8205]]}, "structure_after_r2scan": {"lattice_angstrom": [[9.228, 5.328, 0.0], [-9.228, 5.328, 0.0], [0.0, 0.0, 46.472]], "sites_fractional": [["Si", 0.0065, 0.5034, 0.5909], ["Si", 0.1701, 0.8349, 0.5911], ["Si", 0.0034, 0.9987, 0.5923], ["Si", 0.1698, 0.3368, 0.5907], ["Si", 0.3397, 0.6697, 0.5894], ["Si", 0.3346, 0.1653, 0.5887], ["Si", 0.503, 0.502, 0.589], ["Si", 0.67, 0.8342, 0.5899], ["Si", 0.5038, 0.0002, 0.5897], ["Si", 0.6662, 0.3328, 0.589], ["Si", 0.833, 0.6631, 0.5912], ["Si", 0.8344, 0.1686, 0.591], ["C", 0.1709, 0.6676, 0.5765], ["C", 0.3356, 0.999, 0.576], ["C", 0.1669, 0.1672, 0.5769], ["C", 0.3358, 0.5009, 0.5761], ["C", 0.5036, 0.8339, 0.5758], ["C", 0.5007, 0.3347, 0.5756], ["C", 0.6678, 0.6673, 0.5763], ["C", 0.8354, 0.0009, 0.5773], ["C", 0.668, 0.1669, 0.576], ["C", 0.836, 0.4975, 0.5766], ["C", 0.9999, 0.8304, 0.5768], ["C", 0.0012, 0.3333, 0.5769], ["Si", 0.1676, 0.6673, 0.536], ["Si", 0.3338, 0.9997, 0.5357], ["Si", 0.1664, 0.1669, 0.5362], ["Si", 0.3339, 0.5003, 0.5356], ["Si", 0.5008, 0.8336, 0.5356], ["Si", 0.5003, 0.334, 0.5353], ["Si", 0.6674, 0.6674, 0.5357], ["Si", 0.8343, 0.0005, 0.5363], ["Si", 0.6674, 0.167, 0.5357], ["Si", 0.8347, 0.5001, 0.536], ["Si", 0.0003, 0.8333, 0.5364], ["Si", 0.0001, 0.3335, 0.5362], ["C", 0.1667, 0.5, 0.5221], ["C", 0.3333, 0.8333, 0.5221], ["C", 0.1667, 1.0, 0.5221], ["C", 0.3333, 0.3333, 0.5221], ["C", 0.5, 0.6667, 0.5221], ["C", 0.5, 0.1667, 0.5221], ["C", 0.6667, 0.5, 0.5221], ["C", 0.8333, 0.8333, 0.5221], ["C", 0.6667, 1.0, 0.5221], ["C", 0.8333, 0.3333, 0.5221], ["C", 0.0, 0.6667, 0.5221], ["C", 0.0, 0.1667, 0.5221], ["Si", 0.1667, 0.5, 0.4813], ["Si", 0.3333, 0.8333, 0.4813], ["Si", 0.1667, 1.0, 0.4813], ["Si", 0.3333, 0.3333, 0.4813], ["Si", 0.5, 0.6667, 0.4813], ["Si", 0.5, 0.1667, 0.4813], ["Si", 0.6667, 0.5, 0.4813], ["Si", 0.8333, 0.8333, 0.4813], ["Si", 0.6667, 1.0, 0.4813], ["Si", 0.8333, 0.3333, 0.4813], ["Si", 0.0, 0.6667, 0.4813], ["Si", 0.0, 0.1667, 0.4813], ["C", 0.1667, 0.6667, 0.4678], ["C", 0.3333, 0.0, 0.4678], ["C", 0.1667, 0.1667, 0.4678], ["C", 0.3333, 0.5, 0.4678], ["C", 0.5, 0.8333, 0.4678], ["C", 0.5, 0.3333, 0.4678], ["C", 0.6667, 0.6667, 0.4678], ["C", 0.8333, 0.0, 0.4678], ["C", 0.6667, 0.1667, 0.4678], ["C", 0.8333, 0.5, 0.4678], ["C", 0.0, 0.8333, 0.4678], ["C", 0.0, 0.3333, 0.4678], ["Si", 0.1667, 0.6667, 0.4271], ["Si", 0.3333, 0.0, 0.4271], ["Si", 0.1667, 0.1667, 0.4271], ["Si", 0.3333, 0.5, 0.4271], ["Si", 0.5, 0.8333, 0.4271], ["Si", 0.5, 0.3333, 0.4271], ["Si", 0.6667, 0.6667, 0.4271], ["Si", 0.8333, 0.0, 0.4271], ["Si", 0.6667, 0.1667, 0.4271], ["Si", 0.8333, 0.5, 0.4271], ["Si", 0.0, 0.8333, 0.4271], ["Si", 0.0, 0.3333, 0.4271], ["C", 1.0, 0.5, 0.4137], ["C", 0.1667, 0.8333, 0.4137], ["C", 0.0, 0.0, 0.4137], ["C", 0.1667, 0.3333, 0.4137], ["C", 0.3333, 0.6667, 0.4137], ["C", 0.3333, 0.1667, 0.4137], ["C", 0.5, 0.5, 0.4137], ["C", 0.6667, 0.8333, 0.4137], ["C", 0.5, 1.0, 0.4137], ["C", 0.6667, 0.3333, 0.4137], ["C", 0.8333, 0.6667, 0.4137], ["C", 0.8333, 0.1667, 0.4137], ["Si", 1.0, 0.5, 0.373], ["Si", 0.1667, 0.8333, 0.373], ["Si", 0.0, 0.0, 0.373], ["Si", 0.1667, 0.3333, 0.373], ["Si", 0.3333, 0.6667, 0.373], ["Si", 0.3333, 0.1667, 0.373], ["Si", 0.5, 0.5, 0.373], ["Si", 0.6667, 0.8333, 0.373], ["Si", 0.5, 1.0, 0.373], ["Si", 0.6667, 0.3333, 0.373], ["Si", 0.8333, 0.6667, 0.373], ["Si", 0.8333, 0.1667, 0.373], ["C", 0.1667, 0.6667, 0.3594], ["C", 0.3333, 0.0, 0.3594], ["C", 0.1667, 0.1667, 0.3594], ["C", 0.3333, 0.5, 0.3594], ["C", 0.5, 0.8333, 0.3594], ["C", 0.5, 0.3333, 0.3594], ["C", 0.6667, 0.6667, 0.3594], ["C", 0.8333, 0.0, 0.3594], ["C", 0.6667, 0.1667, 0.3594], ["C", 0.8333, 0.5, 0.3594], ["C", 0.0, 0.8333, 0.3594], ["C", 0.0, 0.3333, 0.3594], ["H", 0.1667, 0.6667, 0.3364], ["H", 0.3333, 0.0, 0.3364], ["H", 0.1667, 0.1667, 0.3364], ["H", 0.3333, 0.5, 0.3364], ["H", 0.5, 0.8333, 0.3364], ["H", 0.5, 0.3333, 0.3364], ["H", 0.6667, 0.6667, 0.3364], ["H", 0.8333, 0.0, 0.3364], ["H", 0.6667, 0.1667, 0.3364], ["H", 0.8333, 0.5, 0.3364], ["H", 0.0, 0.8333, 0.3364], ["H", 0.0, 0.3333, 0.3364], ["Si", 0.998, 0.5017, 0.0006], ["Si", 0.1659, 0.8336, 0.9993], ["Si", 0.9976, 1.0, 0.0001], ["Si", 0.1647, 0.3338, 0.001], ["Si", 0.332, 0.6654, 0.9985], ["Si", 0.3306, 0.1648, 0.9999], ["Si", 0.4962, 0.5002, 0.9983], ["Si", 0.6663, 0.8331, 0.9994], ["Si", 0.4968, 0.9997, 0.9997], ["Si", 0.665, 0.3329, 0.999], ["Si", 0.8319, 0.6666, 0.9981], ["Si", 0.8305, 0.1662, 0.0012], ["C", 0.1661, 0.667, 0.0133], ["C", 0.3317, 0.9997, 0.0137], ["C", 0.1647, 0.1664, 0.0135], ["C", 0.3307, 0.4992, 0.0135], ["C", 0.4977, 0.8325, 0.0127], ["C", 0.4976, 0.3333, 0.0124], ["C", 0.6623, 0.6649, 0.0131], ["C", 0.8315, 0.9996, 0.0137], ["C", 0.6639, 0.1654, 0.0135], ["C", 0.8298, 0.4986, 0.0136], ["C", 0.9982, 0.8334, 0.0129], ["C", 0.9976, 0.3324, 0.0139], ["Si", 0.1672, 0.6673, 0.0537], ["Si", 0.3334, 0.0001, 0.054], ["Si", 0.1666, 0.1667, 0.0541], ["Si", 0.3335, 0.5004, 0.0539], ["Si", 0.4997, 0.8332, 0.0535], ["Si", 0.5001, 0.334, 0.0534], ["Si", 0.6662, 0.6662, 0.0535], ["Si", 0.8331, 0.9998, 0.0541], ["Si", 0.6662, 0.1667, 0.054], ["Si", 0.8327, 0.5003, 0.0538], ["Si", 0.9998, 0.8333, 0.0536], ["Si", 0.9998, 0.3334, 0.0543], ["C", 0.1667, 0.5, 0.0676], ["C", 0.3333, 0.8333, 0.0676], ["C", 0.1667, 1.0, 0.0676], ["C", 0.3333, 0.3333, 0.0676], ["C", 0.5, 0.6667, 0.0676], ["C", 0.5, 0.1667, 0.0676], ["C", 0.6667, 0.5, 0.0676], ["C", 0.8333, 0.8333, 0.0676], ["C", 0.6667, 1.0, 0.0676], ["C", 0.8333, 0.3333, 0.0676], ["C", 0.0, 0.6667, 0.0676], ["C", 0.0, 0.1667, 0.0676], ["Si", 0.1667, 0.5, 0.1084], ["Si", 0.3333, 0.8333, 0.1084], ["Si", 0.1667, 1.0, 0.1084], ["Si", 0.3333, 0.3333, 0.1084], ["Si", 0.5, 0.6667, 0.1084], ["Si", 0.5, 0.1667, 0.1084], ["Si", 0.6667, 0.5, 0.1084], ["Si", 0.8333, 0.8333, 0.1084], ["Si", 0.6667, 1.0, 0.1084], ["Si", 0.8333, 0.3333, 0.1084], ["Si", 0.0, 0.6667, 0.1084], ["Si", 0.0, 0.1667, 0.1084], ["C", 0.1667, 0.6667, 0.1219], ["C", 0.3333, 0.0, 0.1219], ["C", 0.1667, 0.1667, 0.1219], ["C", 0.3333, 0.5, 0.1219], ["C", 0.5, 0.8333, 0.1219], ["C", 0.5, 0.3333, 0.1219], ["C", 0.6667, 0.6667, 0.1219], ["C", 0.8333, 0.0, 0.1219], ["C", 0.6667, 0.1667, 0.1219], ["C", 0.8333, 0.5, 0.1219], ["C", 0.0, 0.8333, 0.1219], ["C", 0.0, 0.3333, 0.1219], ["Si", 0.1667, 0.6667, 0.1626], ["Si", 0.3333, 0.0, 0.1626], ["Si", 0.1667, 0.1667, 0.1626], ["Si", 0.3333, 0.5, 0.1626], ["Si", 0.5, 0.8333, 0.1626], ["Si", 0.5, 0.3333, 0.1626], ["Si", 0.6667, 0.6667, 0.1626], ["Si", 0.8333, 0.0, 0.1626], ["Si", 0.6667, 0.1667, 0.1626], ["Si", 0.8333, 0.5, 0.1626], ["Si", 0.0, 0.8333, 0.1626], ["Si", 0.0, 0.3333, 0.1626], ["C", 1.0, 0.5, 0.176], ["C", 0.1667, 0.8333, 0.176], ["C", 0.0, 0.0, 0.176], ["C", 0.1667, 0.3333, 0.176], ["C", 0.3333, 0.6667, 0.176], ["C", 0.3333, 0.1667, 0.176], ["C", 0.5, 0.5, 0.176], ["C", 0.6667, 0.8333, 0.176], ["C", 0.5, 1.0, 0.176], ["C", 0.6667, 0.3333, 0.176], ["C", 0.8333, 0.6667, 0.176], ["C", 0.8333, 0.1667, 0.176], ["Si", 1.0, 0.5, 0.2167], ["Si", 0.1667, 0.8333, 0.2167], ["Si", 0.0, 0.0, 0.2167], ["Si", 0.1667, 0.3333, 0.2167], ["Si", 0.3333, 0.6667, 0.2167], ["Si", 0.3333, 0.1667, 0.2167], ["Si", 0.5, 0.5, 0.2167], ["Si", 0.6667, 0.8333, 0.2167], ["Si", 0.5, 1.0, 0.2167], ["Si", 0.6667, 0.3333, 0.2167], ["Si", 0.8333, 0.6667, 0.2167], ["Si", 0.8333, 0.1667, 0.2167], ["C", 0.1667, 0.6667, 0.2303], ["C", 0.3333, 0.0, 0.2303], ["C", 0.1667, 0.1667, 0.2303], ["C", 0.3333, 0.5, 0.2303], ["C", 0.5, 0.8333, 0.2303], ["C", 0.5, 0.3333, 0.2303], ["C", 0.6667, 0.6667, 0.2303], ["C", 0.8333, 0.0, 0.2303], ["C", 0.6667, 0.1667, 0.2303], ["C", 0.8333, 0.5, 0.2303], ["C", 0.0, 0.8333, 0.2303], ["C", 0.0, 0.3333, 0.2303], ["H", 0.1667, 0.6667, 0.2533], ["H", 0.3333, 0.0, 0.2533], ["H", 0.1667, 0.1667, 0.2533], ["H", 0.3333, 0.5, 0.2533], ["H", 0.5, 0.8333, 0.2533], ["H", 0.5, 0.3333, 0.2533], ["H", 0.6667, 0.6667, 0.2533], ["H", 0.8333, 0.0, 0.2533], ["H", 0.6667, 0.1667, 0.2533], ["H", 0.8333, 0.5, 0.2533], ["H", 0.0, 0.8333, 0.2533], ["H", 0.0, 0.3333, 0.2533], ["O", 0.0313, 0.2981, 0.8248], ["O", 0.4814, 0.1369, 0.9145], ["Sr", 0.7603, 0.2037, 0.8328], ["O", 0.4046, 0.2076, 0.7381], ["Sn", 0.9895, 0.3527, 0.9396], ["O", 0.482, 0.4958, 0.9631], ["Sn", 0.398, 0.3414, 0.7097], ["Sr", 0.4782, 0.7311, 0.7313], ["Sr", 0.2066, 0.5665, 0.8127], ["O", 0.5271, 0.8331, 0.6757], ["O", 0.6028, 0.4183, 0.6848], ["Sn", 0.07, 0.5367, 0.7099], ["O", 0.7148, 0.7144, 0.6838], ["O", 0.5076, 0.502, 0.6256], ["O", 0.3111, 0.3224, 0.8452], ["Sr", 0.1021, 0.3187, 0.8753], ["Sn", 0.8422, 0.9097, 0.7071], ["O", 0.8056, 0.0022, 0.8133], ["O", 0.01, 0.1303, 0.7668], ["Sr", 0.1711, 0.0048, 0.7506], ["O", 0.8234, 0.3294, 0.9163], ["Sn", 0.854, 0.4196, 0.7753], ["O", 0.3396, 0.2055, 0.6762], ["O", 0.9903, 0.1689, 0.9202], ["O", 0.9956, 0.0167, 0.9645], ["O", 0.1914, 0.7808, 0.8287], ["Sn", 0.3092, 0.9647, 0.9352], ["O", 0.2168, 0.565, 0.7404], ["O", 0.6411, 0.8091, 0.774], ["O", 0.9093, 0.5761, 0.6991], ["Sn", 0.3476, 0.5277, 0.9345], ["O", 0.6764, 0.0117, 0.9156], ["O", 0.1925, 0.283, 0.7172], ["O", 0.3363, 0.6593, 0.9636], ["Sr", 0.5981, 0.1521, 0.7314], ["O", 0.0457, 0.965, 0.699], ["O", 0.524, 0.5247, 0.7317], ["O", 0.6496, 0.3265, 0.6242], ["O", 0.1775, 0.3554, 0.6256], ["Sn", 0.6731, 0.0158, 0.6536], ["O", 0.0224, 0.5099, 0.626], ["O", 0.8355, 0.766, 0.7369], ["O", 0.1798, 0.0224, 0.9132], ["O", 0.2003, 0.684, 0.68], ["O", 0.8956, 0.7165, 0.8575], ["Sn", 0.1425, 0.2021, 0.8149], ["Sn", 0.7303, 0.5734, 0.7175], ["O", 0.3034, 0.3384, 0.9133], ["Sn", 0.368, 0.9298, 0.8098], ["O", 0.2523, 0.3853, 0.784], ["Sn", 0.5469, 0.6761, 0.6556], ["Sn", 0.1701, 0.1673, 0.9379], ["O", 0.659, 0.3219, 0.964], ["O", 0.5885, 0.5896, 0.8273], ["O", 0.3686, 0.5156, 0.6742], ["Sr", 0.4808, 0.366, 0.7825], ["Sr", 0.3472, 0.9502, 0.6629], ["O", 0.6659, 0.8338, 0.6259], ["Sn", 0.1213, 0.3403, 0.7504], ["Sn", 0.792, 0.0293, 0.7711], ["O", 0.8279, 0.1675, 0.9649], ["Sr", 0.0925, 0.1754, 0.6649], ["O", 0.996, 0.4965, 0.9661], ["Sn", 0.7509, 0.5156, 0.8446], ["Sn", 0.4523, 0.5142, 0.8645], ["O", 0.376, 0.9449, 0.7675], ["Sn", 0.891, 0.8916, 0.8693], ["Sr", 0.4864, 0.8488, 0.8796], ["O", 0.7306, 0.9881, 0.7298], ["O", 0.172, 0.8373, 0.9648], ["O", 0.1597, 0.332, 0.9647], ["O", 0.493, 0.0088, 0.9641], ["O", 0.5131, 0.9951, 0.6245], ["O", 0.4924, 0.0653, 0.8401], ["O", 0.8133, 0.6407, 0.625], ["O", 0.5907, 0.4382, 0.8741], ["O", 0.0581, 0.0694, 0.8551], ["Sn", 0.4909, 0.3255, 0.6473], ["O", 0.8246, 0.1714, 0.6262], ["O", 0.9469, 0.355, 0.7363], ["Sr", 0.3514, 0.1419, 0.8707], ["O", 0.3135, 0.1501, 0.9646], ["O", 0.7112, 0.4206, 0.7466], ["O", 0.6135, 0.1355, 0.6773], ["O", 0.1763, 0.8357, 0.6254], ["Sr", 0.6735, 0.5186, 0.928], ["Sr", 0.9809, 0.7858, 0.6579], ["O", 0.8241, 0.6623, 0.9644], ["O", 0.2909, 0.8318, 0.9049], ["O", 0.0473, 0.3922, 0.679], ["O", 0.248, 0.1112, 0.7995], ["O", 0.0063, 0.993, 0.6264], ["O", 0.8496, 0.8474, 0.9101], ["O", 0.7411, 0.1885, 0.7778], ["O", 0.6735, 0.8397, 0.9647], ["O", 0.5023, 0.6239, 0.9042], ["O", 0.3024, 0.5727, 0.8605], ["Sn", 0.6351, 0.7953, 0.8165], ["O", 0.6919, 0.8414, 0.8586], ["Sr", 0.8194, 0.3708, 0.661], ["Sr", 0.0953, 0.666, 0.8768], ["Sn", 0.1972, 0.5286, 0.6511], ["O", 0.8403, 0.0313, 0.675], ["O", 0.3562, 0.6701, 0.625], ["O", 0.1555, 0.491, 0.9156], ["O", 0.8877, 0.4482, 0.8547], ["Sn", 0.8167, 0.9725, 0.9366], ["Sn", 0.6521, 0.1666, 0.9362], ["O", 0.6979, 0.4003, 0.8083], ["O", 0.3431, 0.1655, 0.6235], ["O", 0.4506, 0.7935, 0.8188]]}, "definitions": "The barrier for holes is the channel's valence edge less the insulator's, and that for electrons is the insulator's conduction edge less the channel's. By our own rule, the glass's valence edge passes over one filled level for every 20 anions, which in oxides usually puts it 0.2 to 0.7 eV under the highest, and with nitrogen can put it further. Its conduction edge passes over up to as many empty levels that are spread over fewer than ten atoms.", "run_times": ["r²SCAN and HSE06 on the channel's crystal (8 atoms): 8 s on 16 vCPUs (Intel Xeon).", "melt, quench and vibrations of the glass with PET-MAD, 6 runs (104 atoms): 1,438 to 1,972 s each on 4 vCPUs (AMD EPYC).", "r²SCAN relaxation of the glass in the DFT code, 6 runs (104 atoms): 246 to 661 s each on 16 vCPUs (Intel Xeon).", "levels of the glass in the DFT code, once with HSE06 and twice with dielectric-dependent PBE0, 6 runs (104 atoms): 489 to 994 s each on 16 vCPUs (Intel Xeon).", "melt and quench of the insulator on the channel with PET-MAD, 10 runs (279 atoms): 1,018 to 1,504 s each on 16 vCPUs (AMD EPYC).", "r²SCAN relaxation of the stack in the DFT code, 10 runs (375 atoms): 306 to 969 s each on 16 vCPUs (Intel Xeon)."]}